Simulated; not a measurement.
{"formula": "Y2PdGa", "space_group": "P2_1/m", "property": "surface energy and work function", "of": {"face": "(1 0 -1)", "termination": "Y, with Y at 0.13 Å and Ga at 0.61 Å beneath it as cut"}, "method": {"name": "r²SCAN on a slab", "program": "dft", "known_error": "In our r²SCAN tests, work functions were 0.2 eV too low on average and up to 0.7 (37 faces of 16 crystals), and five elements' mean surface energies within 21% of measurement; compounds' are untested."}, "notes": ["The surface stress is rough: in our test on one face of a metal, it went from 0.8 to 1.9 N/m with the mesh and the thickness.", "The cut breaks 11.7 Y–Y (3.61 Å), 5.8 Y–Ga (3.04 Å) and 5.8 Y–Pd (3.13 Å) bonds per nm², for the two new faces together.", "The slab is bare and stoichiometric. A learned potential (PET-OMat) chose its cut and starting positions, from which r²SCAN relaxed it. A reconstruction may have been missed, and no other thickness was tried."], "structure": {"cell": {"a": 5.924, "b": 4.481, "c": 7.485, "beta": 111.75}, "sites": [["Y", "2e", 0.1803, 0.25, 0.4142], ["Y", "2e", 0.7176, 0.25, 0.927], ["Pd", "2e", 0.1597, 0.25, 0.7946], ["Ga", "2e", 0.6208, 0.25, 0.2979]], "relaxed_in": "r²SCAN", "starting_structure": "a calculated one from the Alexandria database", "slab": {"atoms": 24, "thickness_A": 16.2, "surface_cell": {"a": 4.48, "b": 7.63, "gamma": 90.0}}}, "values": {"surface_energy_J_per_m2": 0.95, "work_function_eV": 3.21, "tensile_surface_stress_averaged_over_directions_N_per_m": 1.1, "outer_atoms_move_out_from_slab_middle_A": {"Y": -0.13}}, "ground_state": {"method": "r²SCAN", "program": "dft", "energy_above_hull_meV_per_atom": 45, "magnetic_order": "none"}, "run_times": {"this_property": ["The learned potential PET-OMat, first guess at the structure, which DFT may not use (8 atoms): 8 s on 4 vCPUs (AMD EPYC).", "The learned potential PET-OMat, screening and relaxations of candidate slabs, 3 runs (at most 112 atoms): from 29 s (1 face) to 5.4 min (14 faces) on 16 vCPUs (AMD EPYC), summing to 6.7 min.", "r²SCAN relaxation in a fixed cell, 5 runs (cell with vacuum, 5 steps): from 19 s (16 atoms, 63 k-points) to 33 s (24 atoms, 45 k-points) on 16 vCPUs, summing to 2.0 min.", "r²SCAN single point, 8 runs: from 13 s (16 atoms, 130 k-points, cell with vacuum) to 68 s (24 atoms, 104 k-points, cell with vacuum) on 16 vCPUs, summing to 5.0 min.", "Together these used 3.7 vCPU-hours.", "These runs were for 5 cuts of its faces together."]}}